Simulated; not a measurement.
{"formula": "RbK3Cd2H8", "space_group": "P-3m1", "property": "relaxed structure and formation energy", "method": {"name": "r²SCAN", "program": "dft", "known_error": "On compounds other than oxides and halides in our tests, it missed measured formation enthalpies by 0.06 eV per atom and volumes by 1.6% on average. Its competing phases and elements may have used any of our builds. Put on one zero, their energies agreed within 0.13 meV per atom in nine of ten, but about one magnetic run in fifty ended in another state."}, "notes": ["The hull is built from a list of measured and predicted phases of these elements, in the same method. Most of those were relaxed by a learned potential and then loosely by DFT, which in a few left the potential's cell as it was.", "The formation energy leaves out zero-point energy, which matters with so much hydrogen.", "A label such as K1 counts that element's sites, in the structure's order.", "The formation energy is relative to bcc Rb, bcc K, hcp Cd and H₂ molecules.", "Our list of phases has no other structure of this formula, so none was compared.", "The gap in r²SCAN is typically 20 to 30% too narrow, by our tests."], "values": {"formation_energy_eV_per_atom": -0.183, "energy_above_hull_meV_per_atom": 53, "cohesive_energy_eV_per_atom": 1.91, "band_gap_eV": 3.54, "gap_is_direct": true, "least_direct_gap_eV": 3.54, "density_g_per_cm3": 2.47, "volume_Å3_per_atom": 20.9, "magnetic_order": "none", "dimensions_of_bonding": 3, "is_polar": false, "nearest_neighbours_Å": {"Cd–H": 1.79, "K–H": 2.46, "Rb–H": 2.75}, "neighbours": {"Rb": "6 H at 2.75 Å", "K1": "12 H (6 at 3.07 and 6 at 3.50 Å)", "K2": "7 H (1 at 2.46 and 6 at 3.04 Å)", "Cd": "4 H (1 at 1.79 and 3 at 1.82 Å) [CdH₄ tetrahedron]", "H1": "1 Cd at 1.79 Å and 4 K (1 at 2.46 and 3 at 3.50 Å)", "H2": "1 Cd at 1.82 Å, 1 Rb at 2.75 Å and 3 K (2 at 3.04 and 1 at 3.07 Å)"}, "shortest_distances_of_other_pairs_Å": {"K–Cd": 3.53}, "lowest_mixture_of_other_formulas": [{"formula": "K2CdH4", "space_group": "Pnma", "share_of_atoms": 0.75, "formation_energy_eV_per_atom": -0.235, "structure_is_by_analogy": true}, {"formula": "Rb2CdH4", "space_group": "Pnma", "share_of_atoms": 0.25, "formation_energy_eV_per_atom": -0.239, "structure_is_by_analogy": true}], "energy_above_that_mixture_meV_per_atom": 53}, "structure": {"cell": {"a": 6.066, "c": 9.179}, "sites": [["Rb", "1a", 0, 0, 0], ["K", "1b", 0, 0, 0.5], ["K", "2d", "1/3", "2/3", 0.2445], ["Cd", "2d", "1/3", "2/3", 0.7079], ["H", "2d", "1/3", "2/3", 0.513], ["H", "6i", 0.1696, 0.8304, 0.7724]], "relaxed_in": "r²SCAN", "before_relaxation": {"source": "a calculated one from the Alexandria database", "space_group": "P-3m1", "cell": {"a": 6.075, "c": 9.092}, "sites": [["Rb", "1a", 0, 0, 0], ["K", "1b", 0, 0, 0.5], ["K", "2d", "1/3", "2/3", 0.2405], ["Cd", "2d", "1/3", "2/3", 0.7087], ["H", "2d", "1/3", "2/3", 0.5102], ["H", "6i", 0.1686, 0.8314, 0.7739]]}}, "notes_on_the_results": {"notes": ["DFT reaches this structure both by itself and after a learned potential has taken the relaxation's first steps. No distortion of lower symmetry was looked for, except any that an order of spins or orbitals brings, so the crystal may be unstable against one.", "No moments survive from a start with parallel spins.", "The band gap is direct, at Γ. The valence bands are as high at a point near k = (0.07, 0.07, 0), to within 0.01 eV. Here k is in the reciprocal axes of the conventional cell."]}, "run_times": {"relaxation_and_ground_state": ["The learned potential PET-MAD, first guess at the structure, which DFT may not use (14 atoms): 7 s on 4 vCPUs (AMD EPYC).", "r²SCAN single point, 3 runs (14 atoms): from 12 s (36 k-points, spin-polarised) to 16 s (144 k-points) on 4 vCPUs (Intel Xeon), summing to 40 s.", "r²SCAN relaxation, 2 runs (14 atoms, 36 k-points): 12 s (4 steps) and 14 s (6 steps) on 4 vCPUs (Intel Xeon).", "r²SCAN single point with band energies, 2 runs (14 atoms, 36 k-points): 10 s (bands at 15 k-points) and 19 s (bands at 46 k-points) on 4 vCPUs (Intel Xeon).", "Together these used 6.8 vCPU-minutes."]}}